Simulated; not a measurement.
{"material": "amorphous SiO₂/largely crystalline HfO₂ with an oxide layer of 50% Ba and 50% Pa", "family": "dipole layers between amorphous silica and largely crystalline hafnia", "design": {"dopant": "Ba", "codopant": "Pa", "share": 50}, "added_cations_1e14_per_cm2": {"Ba": 3.63, "Pa": 3.63}, "method": "Learned potentials made this structure. NEP89 quenched the two films, and PET-MAD relaxed them, and then, with every mass set to 25 u, melted the middle of the stack at 5000 K, held it at 3200 K for 4.5 ps, cooled it to 1400 K in 9 ps and then to 100 K, and relaxed it. r²SCAN at 500 eV (PAW, Γ point, dipole correction) then relaxed it for up to 12 steps, towards 0.12 eV/Å. Atoms tagged 0 stayed where the potentials put them, and those tagged 2 moved as one body. The undoped stacks' and crystalline oxides' values were calculated beforehand in the DFT code, with the same PAW files. A threshold shift is the vacuum step of a blank, which is the same stack with a layer of HfO₂, less this stack's.", "check_against_measurements": "This method missed its check: for six elements, differences between mean shifts were 0.32 V off, where 0.25 was allowed and predicting no change gives 0.44. That supports a large change's direction, and not its size. The other quantities are unchecked. No measured shift was compared for Ba. No measured shift was compared for Pa.", "limits": "There is no silicon channel, gate metal or fixed charge, and the layer was put at the interface by hand. The potentials have no explicit long-range electrostatics. PET-MAD's energies favour large dipoles more than r²SCAN's do, so it probably exaggerates differences between layers. The slab's free faces can set its gap. The melt's height is fixed by an assumed volume for each oxide, which the added thickness mostly repeats.", "note": "This is one small glass. Its step scatters from glass to glass by 0.6 to 1.2 V, depending on the layer, so only the mean of many is a prediction. A state's shares are as the DFT code divides it among the atoms, and another division would give other shares.", "zero_of_the_shifts": "The blank only adds HfO₂ to HfO₂, which should shift nothing, yet its vacuum step lies 0.26 ± 0.05 V from that of the stack with no layer, for an unknown cause. So the zero of these shifts is unsure by about that much, and those from the blank were mostly more negative than the measured ones.", "threshold_shift_of_all_cells_V": {"mean": -0.665, "standard_error": 0.073, "cells": 128, "mean_from_the_stack_with_no_layer": -0.401}, "r2SCAN": {"vacuum_step_hafnia_less_silica_eV": -1.212, "slab_gap_eV": 3.145, "highest_filled_state_shares": {"O": 0.95, "Si": 0.04, "Hf": 0.0, "Ba": 0.02, "Pa": 0.0}, "lowest_empty_state_shares": {"O": 0.14, "Si": 0.0, "Hf": 0.02, "Ba": 0.0, "Pa": 0.84}, "threshold_shift_V": 0.158, "largest_force_left_eV_per_angstrom": 0.061, "dopants": {"Ba": {"effective_coordination_number": 5.72, "oxygen_bond_angstrom": 2.716, "share_of_its_oxygens_on_Si": 0.85, "share_of_its_oxygens_on_Hf": 0.2}, "Pa": {"effective_coordination_number": 6.03, "oxygen_bond_angstrom": 2.209, "share_of_its_oxygens_on_Si": 0.14, "share_of_its_oxygens_on_Hf": 0.73}}, "Si_O_Si_bridges": 42, "oxygens_on_one_Si": 12, "O_O_bonds": 0}, "structure_from_the_learned_potentials": {"cell_angstrom": [10.5, 10.5, 30.0], "elements": "O Si O O O Si Si Si Si O O Si O O Si O O Si O O O Si O O O O O Si Si Si O O O O O Si O Si O Si O O O Si Si O O O Si Si O O Si O Si O O O O O O Si O O Si O O O O O O Si Hf O O Hf O Hf O Hf O O Hf O Hf O O O O O Hf Hf Hf O O Hf O O O Hf O Hf O Hf O O O O Hf Hf Hf Hf O Hf O O O Hf O O O O O Hf O Hf O O O O Hf O O O O Hf O O O O O Hf O O O O Ba O O Pa Ba O Pa Pa O O O Ba O Pa O O Ba O O O", "tags": "0001011010000111101011011110001101000101110000011001111010000110010101112222112111222211111122212211222211112211122221122121221111122111212222111111111111111111111111", "positions_angstrom": [[9.705, 2.914, 5.384], [5.353, 4.503, 6.794], [2.316, 9.972, 5.908], [6.5, 2.812, 10.232], [0.91, 6.389, 7.724], [9.623, 4.802, 15.717], [5.836, 6.763, 11.266], [0.956, 6.766, 6.125], [2.991, 7.27, 11.292], [6.154, 0.969, 7.99], [7.594, 1.298, 5.822], [10.492, 2.656, 8.534], [0.578, 3.699, 7.438], [6.955, 7.646, 10.498], [5.43, 1.741, 10.881], [1.833, 7.337, 10.153], [2.006, 10.174, 10.534], [9.18, 1.547, 6.16], [5.691, 0.108, 10.348], [6.654, 5.392, 6.415], [9.001, 5.968, 10.242], [2.12, 0.129, 14.945], [1.204, 1.643, 8.912], [2.163, 0.274, 13.249], [8.193, 4.09, 15.358], [5.436, 1.765, 12.442], [8.682, 3.936, 12.071], [7.882, 5.614, 7.42], [3.874, 9.891, 6.445], [2.011, 6.292, 8.91], [9.968, 6.355, 15.594], [6.001, 5.224, 10.74], [5.508, 2.968, 6.277], [2.912, 5.789, 11.972], [10.183, 0.298, 5.81], [0.75, 9.684, 6.374], [4.953, 0.424, 5.742], [8.303, 7.304, 9.68], [9.308, 1.839, 7.759], [1.962, 4.591, 11.264], [0.195, 9.313, 12.209], [2.211, 3.262, 12.058], [0.666, 5.363, 5.302], [6.073, 1.426, 6.424], [3.725, 6.947, 6.607], [9.153, 5.271, 6.576], [5.13, 4.514, 8.415], [2.162, 4.836, 9.636], [9.552, 4.615, 10.938], [10.303, 4.247, 6.117], [4.221, 5.457, 6.15], [9.987, 3.45, 9.846], [0.926, 0.126, 9.369], [8.246, 10.149, 12.12], [6.322, 4.232, 9.493], [3.804, 10.355, 8.009], [2.546, 3.426, 17.001], [2.442, 7.147, 5.671], [4.506, 8.368, 6.37], [0.769, 9.697, 8.007], [0.193, 8.203, 5.908], [9.426, 9.671, 11.202], [10.056, 0.352, 10.249], [7.91, 7.113, 8.071], [4.909, 0.551, 8.959], [2.737, 8.424, 12.39], [7.689, 4.542, 8.642], [4.217, 1.832, 9.744], [3.37, 6.848, 8.204], [4.469, 7.465, 10.707], [9.27, 8.524, 10.046], [1.759, 9.692, 12.096], [0.848, 6.533, 24.26], [0.839, 2.531, 22.692], [0.847, 5.056, 22.876], [4.346, 1.279, 24.272], [9.615, 3.672, 21.022], [6.146, 10.26, 19.477], [2.597, 5.383, 24.692], [0.891, 2.377, 20.537], [7.528, 1.16, 18.768], [6.076, 1.182, 20.89], [6.095, 3.942, 23.166], [6.098, 0.131, 24.698], [0.844, 1.276, 24.272], [7.844, 10.31, 22.878], [7.941, 3.65, 19.089], [1.063, 1.288, 15.403], [2.576, 8.908, 20.96], [4.568, 8.991, 19.141], [6.125, 4.99, 19.268], [4.319, 2.396, 20.58], [7.846, 6.532, 24.262], [4.342, 7.78, 22.684], [0.846, 10.311, 22.87], [7.768, 2.891, 17.072], [2.594, 2.573, 24.646], [7.841, 2.532, 22.686], [1.081, 1.241, 18.483], [9.41, 0.006, 18.528], [6.098, 7.822, 24.64], [7.845, 1.281, 24.27], [4.347, 10.307, 22.883], [2.596, 3.941, 23.17], [9.592, 6.399, 20.868], [9.68, 4.281, 17.295], [2.586, 3.633, 21.045], [0.462, 6.51, 18.742], [6.095, 9.194, 23.168], [9.595, 9.197, 23.156], [7.88, 2.27, 20.575], [0.659, 2.578, 16.907], [2.226, 6.223, 16.806], [4.346, 6.527, 24.267], [2.589, 7.825, 24.637], [9.588, 2.577, 24.648], [7.841, 7.782, 22.677], [0.693, 7.728, 20.561], [4.281, 3.722, 19.078], [9.597, 5.387, 24.69], [4.345, 5.056, 22.877], [4.48, 3.478, 14.987], [9.596, 7.828, 24.627], [4.356, 7.529, 20.529], [4.342, 2.528, 22.687], [2.594, 9.193, 23.162], [0.56, 9.204, 19.138], [6.487, 1.674, 16.146], [4.546, 1.094, 18.71], [6.082, 6.459, 20.77], [7.882, 7.642, 20.55], [9.597, 0.133, 24.688], [6.096, 5.381, 24.69], [9.536, 8.874, 21.117], [6.167, 8.963, 21.071], [9.543, 5.04, 19.38], [2.591, 0.13, 24.691], [7.855, 6.182, 18.984], [7.845, 5.06, 22.875], [0.848, 7.782, 22.674], [6.093, 2.573, 24.641], [9.594, 3.944, 23.171], [6.103, 3.718, 20.944], [4.513, 6.252, 18.786], [0.817, 3.781, 19.053], [9.73, 9.259, 16.935], [2.554, 5.006, 14.519], [0.453, 5.095, 11.629], [7.857, 9.155, 19.082], [2.642, 10.181, 18.987], [6.474, 4.107, 13.339], [0.307, 3.831, 15.127], [2.608, 5.168, 18.672], [4.548, 2.379, 16.628], [9.385, 1.58, 17.13], [2.548, 8.846, 17.512], [2.621, 1.148, 20.625], [10.5, 2.156, 12.926], [1.553, 9.121, 15.154], [0.727, 7.874, 16.774], [2.523, 6.46, 20.418], [5.906, 6.818, 12.843], [5.996, 9.688, 12.906], [6.082, 3.991, 17.377], [9.644, 1.196, 20.32], [3.512, 0.55, 15.681]]}, "structure_after_r2SCAN": {"cell_angstrom": [10.5, 10.5, 30.0], "elements": "O Si O O O Si Si Si Si O O Si O O Si O O Si O O O Si O O O O O Si Si Si O O O O O Si O Si O Si O O O Si Si O O O Si Si O O Si O Si O O O O O O Si O O Si O O O O O O Si Hf O O Hf O Hf O Hf O O Hf O Hf O O O O O Hf Hf Hf O O Hf O O O Hf O Hf O Hf O O O O Hf Hf Hf Hf O Hf O O O Hf O O O O O Hf O Hf O O O O Hf O O O O Hf O O O O O Hf O O O O Ba O O Pa Ba O Pa Pa O O O Ba O Pa O O Ba O O O", "tags": "0001011010000111101011011110001101000101110000011001111010000110010101112222112111222211111122212211222211112211122221122121221111122111212222111111111111111111111111", "positions_angstrom": [[9.705, 2.914, 5.384], [5.353, 4.503, 6.794], [2.316, 9.972, 5.908], [6.46, 2.844, 10.28], [0.91, 6.389, 7.724], [9.466, 4.64, 15.522], [5.832, 6.822, 11.233], [0.956, 6.766, 6.125], [2.998, 7.226, 11.28], [6.154, 0.969, 7.99], [7.594, 1.298, 5.822], [10.492, 2.656, 8.534], [0.578, 3.699, 7.438], [6.964, 7.683, 10.478], [5.417, 1.713, 10.886], [1.82, 7.31, 10.161], [2.014, 10.123, 10.49], [9.18, 1.547, 6.16], [5.69, 0.099, 10.345], [6.654, 5.392, 6.415], [9.038, 6.013, 10.221], [1.972, 0.008, 14.827], [1.204, 1.643, 8.912], [2.088, 0.225, 13.164], [8.031, 3.943, 15.164], [5.41, 1.723, 12.449], [8.637, 3.99, 12.033], [7.882, 5.614, 7.42], [3.874, 9.891, 6.445], [2.011, 6.292, 8.91], [9.86, 6.186, 15.408], [6.01, 5.28, 10.71], [5.508, 2.968, 6.277], [2.943, 5.728, 11.927], [10.183, 0.298, 5.81], [0.75, 9.684, 6.374], [4.953, 0.424, 5.742], [8.305, 7.329, 9.659], [9.308, 1.839, 7.759], [1.955, 4.552, 11.213], [0.174, 9.206, 12.128], [2.172, 3.203, 11.978], [0.666, 5.363, 5.302], [6.073, 1.426, 6.424], [3.725, 6.947, 6.607], [9.153, 5.271, 6.576], [5.13, 4.514, 8.415], [2.151, 4.82, 9.597], [9.55, 4.649, 10.925], [10.303, 4.247, 6.117], [4.221, 5.457, 6.15], [9.992, 3.46, 9.848], [0.933, 0.124, 9.356], [8.267, 10.2, 12.096], [6.318, 4.246, 9.498], [3.804, 10.355, 8.009], [2.354, 3.289, 16.835], [2.442, 7.147, 5.671], [4.506, 8.368, 6.37], [0.769, 9.697, 8.007], [0.193, 8.203, 5.908], [9.412, 9.67, 11.161], [10.078, 0.373, 10.258], [7.91, 7.113, 8.071], [4.909, 0.551, 8.959], [2.715, 8.369, 12.377], [7.689, 4.542, 8.642], [4.212, 1.824, 9.746], [3.37, 6.848, 8.204], [4.451, 7.47, 10.657], [9.243, 8.578, 9.968], [1.729, 9.616, 12.03], [0.655, 6.325, 24.042], [0.647, 2.322, 22.474], [0.655, 4.848, 22.658], [4.153, 1.071, 24.054], [9.423, 3.458, 20.817], [5.948, 10.052, 19.271], [2.405, 5.174, 24.474], [0.694, 2.148, 20.332], [7.339, 0.932, 18.573], [5.888, 0.96, 20.698], [5.902, 3.734, 22.948], [5.905, -0.078, 24.48], [0.651, 1.067, 24.053], [7.651, 10.101, 22.659], [7.759, 3.434, 18.891], [0.888, 1.13, 15.286], [2.369, 8.727, 20.736], [4.368, 8.785, 18.948], [5.936, 4.787, 19.077], [4.136, 2.183, 20.357], [7.654, 6.323, 24.044], [4.15, 7.571, 22.466], [0.653, 10.103, 22.652], [7.606, 2.743, 16.86], [2.402, 2.364, 24.428], [7.648, 2.324, 22.468], [0.904, 1.02, 18.313], [9.205, -0.211, 18.322], [5.906, 7.614, 24.422], [7.652, 1.072, 24.052], [4.154, 10.099, 22.665], [2.403, 3.732, 22.952], [9.396, 6.19, 20.675], [9.485, 4.125, 17.103], [2.397, 3.462, 20.782], [0.321, 6.256, 18.59], [5.903, 8.986, 22.95], [9.402, 8.988, 22.938], [7.693, 2.043, 20.366], [0.471, 2.419, 16.767], [2.055, 6.078, 16.719], [4.154, 6.318, 24.049], [2.397, 7.616, 24.419], [9.396, 2.368, 24.43], [7.649, 7.574, 22.459], [0.499, 7.503, 20.355], [4.098, 3.494, 18.819], [9.404, 5.179, 24.472], [4.152, 4.847, 22.659], [4.307, 3.429, 14.88], [9.404, 7.619, 24.409], [4.19, 7.322, 20.331], [4.15, 2.32, 22.469], [2.402, 8.985, 22.944], [0.39, 8.938, 18.87], [6.288, 1.548, 15.959], [4.337, 0.885, 18.562], [5.908, 6.247, 20.583], [7.691, 7.434, 20.338], [9.404, -0.076, 24.47], [5.903, 5.172, 24.472], [9.356, 8.68, 20.88], [5.974, 8.747, 20.853], [9.349, 4.825, 19.194], [2.398, -0.078, 24.473], [7.664, 5.968, 18.792], [7.653, 4.851, 22.656], [0.655, 7.573, 22.455], [5.9, 2.365, 24.423], [9.401, 3.736, 22.953], [5.899, 3.502, 20.726], [4.31, 6.024, 18.649], [0.598, 3.541, 18.839], [9.554, 9.114, 16.707], [2.35, 4.905, 14.41], [0.463, 5.096, 11.624], [7.657, 8.933, 18.866], [2.453, 9.981, 18.831], [6.323, 4.133, 13.225], [0.136, 3.644, 14.962], [2.396, 4.956, 18.543], [4.368, 2.278, 16.472], [9.198, 1.43, 16.986], [2.369, 8.714, 17.294], [2.426, 0.955, 20.457], [10.374, 2.063, 12.734], [1.399, 8.996, 15.001], [0.568, 7.737, 16.613], [2.343, 6.276, 20.256], [5.886, 6.896, 12.808], [6.046, 9.709, 13.034], [5.933, 3.852, 17.173], [9.457, 0.982, 20.121], [3.356, 0.441, 15.579]]}, "run_times": ["melt and quench of 2 cells with the learned potential PET-MAD, 64 runs (166 atoms): 2,533 to 7,048 s each on 4 vCPUs (AMD EPYC, Intel Xeon).", "r²SCAN relaxation, 128 runs (166 atoms): 292 to 1,799 s each on 16 vCPUs (AMD EPYC, Intel Xeon).", "HSE06 single point, 4 runs (166 atoms): 450 to 884 s each on 16 vCPUs (AMD EPYC, Intel Xeon)."]}